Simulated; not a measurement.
{"formula": "NaLi2AsO4", "space_group": "Pmn2_1", "property": "lattice thermal conductivity", "of": {"temperature_K": 300}, "method": {"name": "the phonons' Boltzmann equation with three-phonon, four-phonon and isotope scattering, and wave-like tunnelling between branches, on forces from r²SCAN", "program": "The DFT code, phono3py 4.13 and FourPhonon 1.3, with our own scripts for the force constants", "known_error": "In our test of r²SCAN near 300 K on 44 crystals that are bonded in three dimensions, it lay typically 13% above single crystals' measured values and 50% above polycrystals', and one in ten was off by a factor of 2."}, "notes": ["The crystal is taken as perfectly ordered, and any mixing of its elements on one kind of site, as in a solid solution, would usually lower the conductivity, and greatly if their masses differ widely.", "The conductivity is a mean over directions, for the perfect lattice as it is at 0 K, whether or not that survives to this temperature.", "The force constants were fitted to the forces in 86 randomly displaced supercells, with Born charges found by perturbation theory with r²SCAN.", "The strongest bonds set the cubic forces' share, which says little of a loosely held atom.", "The carriers' medians are weighted by the heat that each mode carries, and that of the free path needn't be the product of the other two. These medians follow whichever modes still carry the heat, so more scattering can raise them.", "Branches are counted from the lowest at each wavevector.", "The phonons' mesh has 567 wavevectors, and a listed mode's share of the heat is that of all its equivalent wavevectors together. The modes nearest Γ also stand for the longer waves that the mesh misses, so their shares, and those of the lowest frequencies, depend on the mesh.", "Tunnelling between branches is in the conductivity, and is left out of the shares of the heat and of the medians.", "An element's sites are numbered in the order in which the structure lists them.", "Wavevectors q are in the reciprocal axes of the conventional cell.", "The remaining notes are on the crystal's structure and ground state.", "The gap in r²SCAN is typically 20 to 30% too narrow, by our tests."], "structure": {"cell": {"a": 6.999, "b": 5.174, "c": 5.025}, "sites": [["Na", "2a", 0, 0.2149, 0], ["Li", "4b", 0.2497, 0.3209, 0.4847], ["As", "2a", 0, 0.8105, 0.4751], ["O", "2a", 0, 0.1332, 0.5384], ["O", "2a", 0, 0.7691, 0.1399], ["O", "4b", 0.1977, 0.6722, 0.6044]], "relaxed_in": "r²SCAN", "starting_structure": "a calculated one from the Materials Project"}, "values": {"conductivity_W_per_m_K": 5.8, "conductivity_by_axis_W_per_m_K": {"a": 8.0, "b": 4.3, "c": 5.2}, "isotopically_pure_conductivity_W_per_m_K": 5.9, "conductivity_in_100_nm_grains_W_per_m_K": 4.2, "conductivity_by_axis_within_one_100_nm_grain_W_per_m_K": {"a": 5.9, "b": 2.9, "c": 3.7}, "frequency_below_which_heat_is_carried_in_100_nm_grains_cm-1": {"50%": 83, "90%": 269}, "percent_of_heat_by_the_lowest_three_branches_in_100_nm_grains": 65, "lattice_thermal_diffusivity_mm2_per_s": 2.2, "isochoric_heat_capacity_MJ_per_m3_K": 2.66, "heat_carriers": {"median_free_path_nm": 30, "median_speed_km_per_s": 3.3, "median_lifetime_ps": 9.4, "percent_of_heat_capacity_that_carries_half_the_heat": 0.91}, "frequency_below_which_heat_is_carried_cm-1": {"50%": 66, "90%": 224}, "percent_of_heat_by_frequency_cm-1": {"0 to 50": 35, "50 to 100": 38, "100 to 150": 11, "150 to 200": 4, "200 to 250": 4, "250 to 300": 4, "over 300": 4}, "percent_of_heat_by_branch": {"1": 22, "2": 31, "3": 22, "4": 4, "5": 3, "6": 1, "7 to 48": 17}, "modes_that_carry_the_most_heat": [{"branch": 3, "at": "q = (1/7, 1/9, 1/9)", "equivalent_wavevectors": 8, "frequency_cm-1": 74, "speed_km_per_s": 5.8, "lifetime_ps": 9.6, "percent_of_heat": 2.8}, {"branch": 2, "at": "q = (1/7, 0, 0)", "equivalent_wavevectors": 2, "frequency_cm-1": 26, "speed_km_per_s": 3.8, "lifetime_ps": 69, "percent_of_heat": 2.6}, {"branch": 2, "at": "q = (0, 0, 1/9)", "equivalent_wavevectors": 2, "frequency_cm-1": 28, "speed_km_per_s": 3.7, "lifetime_ps": 62, "percent_of_heat": 2.5}, {"branch": 2, "at": "q = (0, 1/9, 0)", "equivalent_wavevectors": 2, "frequency_cm-1": 28, "speed_km_per_s": 3.9, "lifetime_ps": 58, "percent_of_heat": 2.4}, {"branch": 2, "at": "q = (1/7, 1/9, 0)", "equivalent_wavevectors": 4, "frequency_cm-1": 32, "speed_km_per_s": 3.5, "lifetime_ps": 40, "percent_of_heat": 2.2}, {"branch": 2, "at": "q = (0, 1/9, 1/9)", "equivalent_wavevectors": 4, "frequency_cm-1": 39, "speed_km_per_s": 3.7, "lifetime_ps": 33, "percent_of_heat": 2.2}, {"branch": 3, "at": "q = (1/7, 1/9, 0)", "equivalent_wavevectors": 4, "frequency_cm-1": 63, "speed_km_per_s": 6.2, "lifetime_ps": 12, "percent_of_heat": 2.2}, {"branch": 1, "at": "q = (1/7, 0, 0)", "equivalent_wavevectors": 2, "frequency_cm-1": 26, "speed_km_per_s": 3.8, "lifetime_ps": 55, "percent_of_heat": 2.1}], "heat_capacity_weighted_anharmonic_linewidth_percent_of_frequency": 2.4, "cubic_forces_at_classical_thermal_displacements_percent_of_harmonic": 19, "four_phonon_percent_of_heat_carrying_phonons_scattering": 11, "tunnelling_percent_of_conductivity": 8}, "ground_state": {"method": "r²SCAN", "program": "dft", "energy_above_hull_meV_per_atom": 0, "magnetic_order": "none"}, "notes_on_the_results": {"notes": ["The conductivity would be 13% higher without four-phonon scattering, and 1% lower in the relaxation-time approximation.", "Our own correction for the longest sound waves, which phono3py's mesh samples poorly, gives 13% of the conductivity.", "The grains' walls are taken to scatter every phonon. The conductivity in grains includes 0.45 W/(m K) of tunnelling, which was calculated again with the walls' scattering added to the modes' widths. The values by axis within one grain include tunnelling.", "Tunnelling isn't calculated again for the mean values without four-phonon scattering and with one isotope of each element, but is held at 0.45 W/(m K).", "By the fitted force constants, the lowest optical mode at Γ is 117 cm⁻¹, moving the atoms mostly along a, with 41% of its kinetic energy on O (41% on O3), 31% on As and 29% on Na; and the lowest mode of the waves that double the cell, at q = (0, 1/2, 0), is 73 cm⁻¹, moving the atoms mostly along c, with 41% of its kinetic energy on As, 33% on O (13% on O1 and 12% on O3) and 22% on Na. A mode can be low because its atoms are heavy, so these shares needn't show which atom is held most loosely.", "A separate calculation of its harmonic spectrum, by frozen waves, found no imaginary mode at its own wavevectors."]}, "run_times": {"this_property": ["Drawing of randomly displaced supercells: 2 s on 4 vCPUs (AMD EPYC).", "r²SCAN single point, 26 runs: from 10 s (64 atoms, 4 k-points) to 20 s (48 atoms, 9 k-points) on 4 vCPUs (AMD EPYC), summing to 6.8 min.", "r²SCAN single point, 64 runs: from 7 s (80 atoms, 4 k-points) to 17 s (80 atoms, 2×2×2 k-mesh) on 16 vCPUs (AMD EPYC), summing to 12 min.", "r²SCAN DFPT permittivity and Born charges with their ground state (16 atoms, 72 k-points, further k-points of its own for the field's response): 12 s on 16 vCPUs (AMD EPYC).", "phono3py and FourPhonon, phonon Boltzmann transport with three-phonon scattering and randomly sampled four-phonon processes, after a fit of force constants to given forces (16 atoms, 567 three-phonon q-points): 3.3 min on 16 vCPUs (Intel Xeon).", "Together these used 4.5 vCPU-hours."]}}